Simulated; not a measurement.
{"formula": "Cu2ZnIn2S5", "space_group": "Cm", "property": "Bader charges", "method": {"name": "r²SCAN, with Bader's analysis of the density", "program": "our DFT code", "known_error": "In our tests on over 100 crystals, our DFT code's and VASP's mean charges of an element differed by 0.01 e in the median, and by about 0.3 e at most, in perchlorates, where our DFT code's match a calculation with all the electrons."}, "notes": ["A Bader charge is not an oxidation state: in a salt it's usually smaller, and in an alloy it also counts how the atoms share the space.", "Our own script averages the atoms' charges, and gives any maximum of the density on a bond between two like atoms of a non-metal or metalloid to those atoms.", "The remaining notes are on the crystal's structure and ground state.", "r²SCAN puts Cu's and Ag's filled d levels too high, so such a compound's gap is typically 0.6 to 1.1 eV too narrow, and can close."], "structure": {"cell": {"a": 20.263, "b": 3.91, "c": 5.477, "beta": 105.68}, "sites": [["Cu", "2a", 0, 0, 0], ["Cu", "2a", 0.1998, 0, 0.2017], ["Zn", "2a", 0.4062, 0, 0.4154], ["In", "2a", 0.5965, 0, 0.6031], ["In", "2a", 0.8025, 0, 0.8183], ["S", "2a", 0.1005, 0, 0.3269], ["S", "2a", 0.3004, 0, 0.5311], ["S", "2a", 0.4963, 0, 0.7749], ["S", "2a", 0.7001, 0, 0.98], ["S", "2a", 0.9073, 0, 0.1755]], "relaxed_in": "r²SCAN", "starting_structure": "a calculated one from the Materials Project"}, "values": {"mean_charges_e": {"Cu": 0.53, "Zn": 0.95, "In": 1.31, "S": -0.92}, "mean_basin_volumes_Å3": {"Cu": 14.2, "Zn": 13.4, "In": 18.7, "S": 25.9}}, "ground_state": {"method": "r²SCAN", "program": "our DFT code", "energy_above_hull_meV_per_atom": 12, "magnetic_order": "none"}, "run_times": {"this_property": ["Our DFT code, r²SCAN single point with Bader charges (10 atoms, 192 k-points): 32 s on 4 vCPUs (AMD EPYC)."]}}